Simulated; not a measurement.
{"formula": "ScNb(PO4)2(SO4)", "space_group": "Cc", "property": "orbital make-up of the electronic states", "method": {"name": "r²SCAN, with Löwdin's projections of the states", "program": "our DFT code", "known_error": "In our tests on 61 crystals, our DFT code and VASP agreed within 0.05 eV on a centre and 1 point on a share nine times in ten, but another choice of orbitals often changes a share by 10 to 60% of itself, and typically moves a centre by 0.1 eV, or by 0.3 for an early metal's d and 0.7 for a metal's p."}, "notes": ["Our DFT code projects the states on free atoms' orbitals, made orthogonal by Löwdin's method, and our own script averages over energy, so counts and shares are approximate.", "A shell's centre is the mean energy of the middle 80% of its filled states, over all its element's atoms, and its marks are the means around their 10% and 90% points. Its count includes its share of the bonds, so a formally empty shell has one too.", "What a shell has below the lowest energy that is counted, as in the 2s bands of N, O and F, is left out, so its count can be short.", "Energies are from the valence-band top, and states are counted down to −12 eV. A shell may have gaps between its marks, so its centre is a mean and needn't be a level. Weight in a distant band can pull a mark far out, and the centre too.", "The shares of the highest filled and the lowest empty state are means over any states that are degenerate with them. Those within 0.3 eV can differ, since a flatter band nearby can outweigh that state.", "The rest of the states lies in shells that aren't named, such as most elements' outer s, or in no orbital, as between the atoms. Most metals' empty p shells aren't projected on, so their neighbours' counts and shares take in part of that weight.", "The d shell of Sc is wide enough to take in part of the neighbours' states, so its weight in the filled states can be too high.", "The remaining notes are on the crystal's structure and ground state.", "In a wide-gap oxide of Ti, V, Nb, Ta, Mo or W, the gap in r²SCAN is typically 0 to 15% below the measured edge of absorption, by our tests."], "structure": {"cell": {"a": 15.197, "b": 8.767, "c": 9.081, "beta": 124.87}, "sites": [["Sc", "4a", -0.0062, 0.2487, -0.0106], ["Nb", "4a", 0.2137, 0.2601, 0.6395], ["P", "4a", 0.1073, 0.469, 0.8155], ["P", "4a", 0.4616, 0.3885, 0.8085], ["S", "4a", 0.2469, 0.0957, 0.3241], ["O", "4a", 0.053, 0.3593, 0.8646], ["O", "4a", 0.034, 0.4347, 0.1552], ["O", "4a", 0.0663, 0.1876, 0.4713], ["O", "4a", 0.1502, 0.1646, 0.1742], ["O", "4a", 0.1876, 0.4266, 0.4808], ["O", "4a", 0.1824, 0.3759, 0.7799], ["O", "4a", 0.2559, 0.1194, 0.4941], ["O", "4a", 0.2425, 0.0734, 0.7972], ["O", "4a", 0.3395, 0.1546, 0.3338], ["O", "4a", 0.3653, 0.305, 0.7942], ["O", "4a", 0.459, 0.4455, 0.3451], ["O", "4a", 0.4521, 0.3606, 0.6375]], "relaxed_in": "r²SCAN", "starting_structure": "a calculated one from the Materials Project"}, "values": {"filled_shells": {"Sc 3d": {"electrons_per_atom": 1.1, "centre_eV": -3.72, "lower_mark_eV": -7.2, "upper_mark_eV": -1.1}, "Nb 4d": {"electrons_per_atom": 2.5, "centre_eV": -4.94, "lower_mark_eV": -8.9, "upper_mark_eV": -1.9}, "P 3p": {"electrons_per_atom": 1.0, "centre_eV": -5.07, "lower_mark_eV": -7.0, "upper_mark_eV": -2.1}, "S 3p": {"electrons_per_atom": 1.2, "centre_eV": -6.86, "lower_mark_eV": -7.8, "upper_mark_eV": -3.7}, "O 2p": {"electrons_per_atom": 4.9, "centre_eV": -3.12, "lower_mark_eV": -7.1, "upper_mark_eV": -0.7}}, "shares_within_0.3_eV_of_the_valence_band_top_percent": {"O 2p": 97, "Sc 3d": 1, "Nb 4d": 1, "P 3p": 1, "the rest": 1}, "shares_within_0.3_eV_of_the_conduction_band_bottom_percent": {"Nb 4d": 68, "O 2p": 23, "P 3p": 2, "S 3p": 1, "Sc 3d": 1, "the rest": 6}, "shares_of_the_highest_filled_state_percent": {"O 2p": 97, "the rest": 1}, "shares_of_the_lowest_empty_state_percent": {"Nb 4d": 68, "O 2p": 21, "P 3p": 3, "S 3p": 1, "Sc 3d": 1, "the rest": 7}}, "ground_state": {"method": "r²SCAN", "program": "our DFT code", "energy_above_hull_meV_per_atom": 29, "magnetic_order": "none"}, "run_times": {"this_property": ["Our DFT code, r²SCAN single point with density of states (34 atoms, 4×4×4 k-mesh, 8×8×8 k-mesh for the density of states): 2.8 min on 16 vCPUs (AMD EPYC)."]}}